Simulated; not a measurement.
{"fragment": "HCN", "formula": "CHN", "covered_by": "Si*, 18 in the cell, or 14.5 a nm²", "face": "tetragonal WSi₂(112)", "about": "Part of a network of reactions for the thermal atomic layer deposition of WSi2 on itself. The slab was cut from the crystal at rev-vdW-DF2's lattice (a = 3.226, c = 7.858 Å), and is 8.4 Å thick, with its lowest 57% of atoms held and Si outermost. In rev-vdW-DF2 it had the lowest surface energy of 19 endings of 9 low-index faces that aren't polar, each in its smallest cell, at chemical potentials midway between those of the film's equilibria with its two neighbouring solids. In rev-vdW-DF2's tests of this slab with Cl, CO and an adatom, a finer k-mesh than the energies' moved an energy of adsorption by up to 0.005 eV (0.3%), a wider cell (where the site was the same) by 0.04 eV (2.4%), and more held layers by 0.09 eV (5.5%), where the percentages are of those energies' mean size. Its outer atoms shift off their symmetric places, in patterns that lie within 0.02 eV a cell of one another. The film is taken to be this form of the crystal, though it may grow in another, or be amorphous.", "method": "Plane-wave PAW DFT in our DFT code. rev-vdW-DF2 made the structures and vibrations, from starts that learned potentials proposed, and r²SCAN+rVV10, optB88-vdW and RPBE are single points on those structures. optB88-vdW is close kin to rev-vdW-DF2, so their agreement shows little. RPBE has no dispersion, so it binds large fragments too weakly, to the slab and to each other. A star marks what is adsorbed. Energies are electronic, with no zero-point energy unless they say so. PET-MAD ran with D3 dispersion. The slab is W24Si60, with its lowest 48 atoms held, in a cell of 1.24 nm² by 27.5 Å, with a dipole correction. Its k-mesh is 2×2 shifted for structures and 3×3 for energies, which are extrapolated from a Gaussian smearing of 0.2 eV. Each energy had a search for lower electronic states. rev-vdW-DF2's also tested for a magnet, and the other methods have spin only where it found one. In a bond or a structure the slab's atoms are marked (s) and the layer's (l), and z is from the slab's highest atom under the layer alone. Atoms count as bonded within 1.22 times the sum of their covalent radii plus 0.1 Å, and hollows of different stacking aren't told apart. Wavenumbers are with the slab held still, so by the reduced mass the stretch of a bond to one of its atoms is too low, by up to about half where that atom is much the lighter. The layer is held still too, so the stretch of a heavy atom's bond to one of its light atoms can be several times too low. The layer serves as the surface. Its atoms stay near their places in the lowest arrangement found in which all touch the slab, and none of the slab's moves by over about 1.8 Å. Each energy is taken against that layer alone. Whatever the equation names is added to the whole layer. Whether such a layer would form, or last at a process's temperature, isn't tested here.", "the_layer_alone_in_rev-vdW-DF2": {"copies_by_their_bonds": {"Si to 1 Si": 7, "Si to 2 Si and 1 W": 6, "Si to 2 Si": 2, "Si to 1 Si and 1 W": 1, "Si to 3 Si and 1 W": 1, "Si to 3 Si": 1}, "contacts_of_bonding_length_between_copies": {"Si–Si": 27}, "it_rebuilds_the_face": "It moves atoms of the slab by up to about 1.4 Å."}, "known_errors": ["Against 9 binding energies of H, O and small molecules on Ru, Rh and Ir, derived from measurements, the mean absolute error was 0.33 eV (29% of the mean size) in rev-vdW-DF2, 0.49 (43%) in r²SCAN+rVV10, 0.33 (29%) in optB88-vdW and 0.29 (25%) in RPBE. In rev-vdW-DF2, all of them were too strong. RPBE's error is mostly that of NH₃ and two alkanes, which it binds too weakly or not at all. In rev-vdW-DF2, 7 differences between them of over 0.2 eV (0.61 on average) were 25% off, and 100% had the right sign. So rev-vdW-DF2 missed our pass mark (0.2 eV and 25%, with differences under 50% off and 85% right in sign). Trends between faces are barely tested. No measured case had a halogen, a precursor or a large ligand, or was on Mo or a compound.", "That check is of clean faces. Among spectators only two values were checked, water's binding among O on Ru and CO's barrier to burning among O on Rh (with 0.44 of a layer, against the measured 0.5), and the mean absolute error was 0.18 eV (20% of the mean size) in rev-vdW-DF2, 0.33 (37%) in r²SCAN+rVV10, 0.18 (21%) in optB88-vdW and 0.27 (30%) in RPBE. These are too few for a pass.", "A lower arrangement may exist. A fragment that is no step's reactant has seldom had such a start.", "It found one for 1 of the 2 that had none.", "In 14 random cases with no spin in the narrower cells, VASP's r²SCAN+rVV10 gave the saddles' heights over their two ends within 0.008 eV of this program's on average (1.0% of their mean size), and 0.04 eV at worst."], "search": "The learned potential PET-MAD relaxed 40 starts, and then 16 changes to the lowest. Another learned potential relaxed the lowest again, with more starts. DFT relaxed 5 of the proposed structures.", "reaction": "HCN(g) → HCN*", "its_energy_eV": {"covered": {"rev-vdW-DF2": -1.68, "optB88-vdW": -1.7, "signs": "agree"}, "clean": {"rev-vdW-DF2": -1.6, "r²SCAN+rVV10": -1.77, "optB88-vdW": -1.53, "RPBE": -0.82}}, "rise_from_the_clean_face_eV": {"rev-vdW-DF2": -0.09, "signs": "agree"}, "in_rev-vdW-DF2": {"bonded": "C to 1 Si; N to 1 Si", "bonded_on_the_clean_face": "C to 1 Si and 1 W; N to 2 Si and 1 W", "bonds_to_the_slab_Å": {"C1–Si(l)": [1.96], "N3–Si(l)": [1.76]}, "own_bonds_Å": {"C1–H2": 1.11, "C1–N3": 1.27}, "bader_charge_e": -1.33, "bader_charges_e": {"C1": 0.14, "H2": 0.05, "N3": -1.53}, "work_function_eV": {"the_layer_alone": 4.77, "with_it": 4.68}, "structure_Å": "C1 0.00 0.00 3.24; H2 -0.52 0.33 4.16; N3 0.90 -0.90 3.31; Si(l) -0.60 0.87 1.59; Si(l) 1.64 -1.63 1.90"}, "doubts": ["Some of these results are doubtful; see the notes after them."], "notes_on_the_results": {"doubts": ["In rev-vdW-DF2 1 of 5 starts of HCN* didn't stay as they were. The lowest of those moved an atom of the surface by 1.7 Å, 0.62 eV above the given state.", "HCN* on the clean face moves distant atoms of the slab by up to 0.54 Å, so its energy may include a change of the face itself."]}, "run_times": ["a search for a fragment's layers with the learned potential PET-MAD (113 atoms): 3,032 s on 16 vCPUs (AMD EPYC).", "anneals by molecular dynamics, and relaxations with a learned potential, and not DFT (102 atoms): 103 s on one shared H100.", "relaxations with a learned potential, and not DFT, 2 runs (102 to 105 atoms): 2 to 23 s each on one shared H100.", "rev-vdW-DF2 relaxation of a slab in our DFT code, 10 runs (102 to 105 atoms): 54 to 341 s each on 16 vCPUs (AMD EPYC, Intel Xeon).", "rev-vdW-DF2 single point on a slab in our DFT code, with a search for lower electronic states, 4 runs (102 to 105 atoms): 28 to 286 s each on 16 vCPUs (AMD EPYC).", "a search for a fragment's poses with the learned potential PET-MAD (105 atoms): 329 s on 16 vCPUs (AMD EPYC).", "r²SCAN+rVV10 single point on a slab in our DFT code, with a search for lower electronic states, 2 runs (102 to 105 atoms): 154 to 309 s each on 16 vCPUs (AMD EPYC, Intel Xeon).", "optB88-vdW single point on a slab in our DFT code, with a search for lower electronic states, 2 runs (102 to 105 atoms): 45 to 49 s each on 16 vCPUs (AMD EPYC).", "RPBE single point on a slab in our DFT code, with a search for lower electronic states, 2 runs (102 to 105 atoms): 41 to 51 s each on 16 vCPUs (AMD EPYC).", "rev-vdW-DF2 force constants of an adsorbate by finite differences in our DFT code (105 atoms): 249 s on 16 vCPUs (AMD EPYC)."]}